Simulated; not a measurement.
{"formula": "V2Ni3Pt", "space_group": "Pmm2", "property": "relaxed structure and formation energy", "method": {"name": "r²SCAN", "program": "dft", "known_error": "On magnetic metals in our tests, it missed measured formation enthalpies by 0.08 eV per atom and volumes by 2% on average. Its competing phases and elements may have used any of our builds. Put on one zero, their energies agreed within 0.13 meV per atom in nine of ten, but about one magnetic run in fifty ended in another state."}, "notes": ["A learned potential took the relaxation's first steps, and DFT finished it. No distortion of lower symmetry was looked for, except any that an order of spins or orbitals brings, so the crystal may be unstable against one.", "The values with spin–orbit coupling rest on a further run, with no atom moved and the spins started along c. All the others leave it out.", "The hull is built from a list of measured and predicted phases of these elements, in the same method. Most of those were relaxed by a learned potential and then loosely by DFT, which in a few left the potential's cell as it was.", "In our tests the cohesive energies of 22 transition metals missed by 0.4 eV per atom on average, and a compound carries its elements' errors in proportion.", "The states at the Fermi level are averaged over about 0.1 eV.", "A label such as V1 counts that element's sites, in the structure's order.", "The formation energy is relative to bcc V, ferromagnetic fcc Ni and fcc Pt.", "Our list of phases has no other structure of this formula, so none was compared."], "caution": "Some of these results are doubtful; see the notes after them.", "values": {"formation_energy_eV_per_atom": -0.328, "energy_above_hull_meV_per_atom": 47, "cohesive_energy_eV_per_atom": 5.16, "band_gap_eV": 0.0, "states_at_fermi_level_per_eV_per_atom": 0.74, "unenhanced_sommerfeld_coefficient_mJ_per_K2_per_mol_of_atoms": 1.75, "density_g_per_cm3": 10.88, "volume_Å3_per_atom": 12.03, "magnetic_order": "antiferromagnetic", "kind_of_order_is_decided_in_this_method": false, "net_moment_μB_per_formula_unit": 0.0, "formation_energy_with_spin_orbit_eV_per_atom": -0.327, "band_gap_with_spin_orbit_eV": 0.0, "states_at_fermi_level_with_spin_orbit_per_eV_per_atom": 0.75, "dimensions_of_bonding": 3, "is_polar": true, "nearest_neighbours_Å": {"V–Ni": 2.45, "Ni–Ni": 2.48, "V–Pt": 2.61}, "neighbours": {"V1": "6 Ni (1 at 2.45, 4 at 2.53 and 1 at 2.87 Å), 4 Pt at 2.61 Å and 2 V at 2.63 Å [cuboctahedron]", "V2": "9 Ni (1 at 2.45, 4 at 2.51 and 4 at 2.53 Å), 2 V at 2.63 Å and 1 Pt at 2.69 Å [cuboctahedron]", "Ni1": "5 V (1 at 2.45 and 4 at 2.53 Å) and 7 Ni (1 at 2.48, 4 at 2.50 and 2 at 2.63 Å) [cuboctahedron]", "Ni2": "3 Ni (1 at 2.48 and 2 at 2.63 Å), 5 V (4 at 2.51 and 1 at 2.87 Å) and 4 Pt at 2.64 Å [cuboctahedron]", "Ni3": "5 V (1 at 2.45 and 4 at 2.53 Å), 6 Ni (4 at 2.50 and 2 at 2.63 Å) and 1 Pt at 2.67 Å [cuboctahedron]", "Pt": "5 V (4 at 2.61 and 1 at 2.69 Å), 2 Pt at 2.63 Å and 5 Ni (4 at 2.64 and 1 at 2.67 Å) [cuboctahedron]"}, "lowest_mixture_of_other_formulas": [{"formula": "VNi3", "space_group": "I4/mmm", "share_of_atoms": 0.667, "formation_energy_eV_per_atom": -0.223, "structure_is_from": "the Materials Project"}, {"formula": "VPt", "space_group": "Pmma", "share_of_atoms": 0.333, "formation_energy_eV_per_atom": -0.678, "structure_is_from": "the Materials Project"}], "energy_above_that_mixture_meV_per_atom": 47}, "structure": {"cell": {"a": 2.629, "b": 3.52, "c": 7.803}, "sites": [["V", "1a", 0, 0, 0], ["V", "1d", 0.5, 0.5, 0.4752], ["Ni", "1a", 0, 0, 0.3134], ["Ni", "1a", 0, 0, 0.6315], ["Ni", "1d", 0.5, 0.5, 0.1612], ["Pt", "1d", 0.5, 0.5, 0.8195]], "relaxed_in": "r²SCAN", "before_relaxation": {"source": "a calculated one from the Open Quantum Materials Database", "space_group": "Pmm2", "cell": {"a": 2.629, "b": 3.567, "c": 7.826}, "sites": [["V", "1a", 0, 0, 0], ["V", "1d", 0.5, 0.5, 0.476], ["Ni", "1a", 0, 0, 0.3151], ["Ni", "1a", 0, 0, 0.6329], ["Ni", "1d", 0.5, 0.5, 0.162], ["Pt", "1d", 0.5, 0.5, 0.8207]]}}, "notes_on_the_results": {"notes": ["The magnetic order is undecided, since the lowest states are too close to rank with confidence. DFT often gives a metal weak moments that the real one lacks, so this one's may not be real."]}, "run_times": {"relaxation_and_ground_state": ["The learned potential PET-OMat, first guess at the structure, which DFT may not use (6 atoms): 9 s on 4 vCPUs (AMD EPYC).", "r²SCAN single point, 10 runs (6 atoms): from 11 s (648 k-points, light settings) to 49 s (1,200 k-points, spin-polarised) on 4 vCPUs (AMD EPYC), summing to 4.6 min.", "r²SCAN single point, 12 runs (spin-polarised): from 15 s (12 atoms, 320 k-points, light settings) to 1.7 min (24 atoms, 336 k-points) on 16 vCPUs (AMD EPYC), summing to 7.2 min.", "r²SCAN relaxation, 3 runs: from 16 s (6 atoms, 1,344 k-points, 4 steps) to 69 s (24 atoms, 140 k-points, spin-polarised, 5 steps) on 16 vCPUs (AMD EPYC), summing to 1.8 min.", "r²SCAN single point with band energies (24 atoms, 336 k-points, bands at 226 k-points, spin-polarised): 3.7 min on 16 vCPUs (AMD EPYC).", "r²SCAN single point with density of states (24 atoms, 70 k-points, 560-point k-mesh for the density of states, spin-polarised): 1.9 min on 16 vCPUs (AMD EPYC).", "r²SCAN+SOC single point with density of states (24 atoms, 70 k-points, 560-point k-mesh for the density of states): 4.3 min on 16 vCPUs (AMD EPYC).", "Together these used 5.3 vCPU-hours."]}}